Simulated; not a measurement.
{"formula": "AgMnO4", "space_group": "P2_1/c", "property": "point defect", "of": {"defect": "interstitial O"}, "method": {"name": "HSE06 supercell at one k-point, with the atoms held where r²SCAN left them after a search in PBEsol, and corrected for its size", "program": "VASP 6.6.1, with our DFT code for the band gap and the permittivities, and pydefect 0.10.1 for the correction", "known_error": "This sort of defect wasn't checked systematically, but donors' levels deeper than 0.1 eV were 0.3 eV from measured ones on average, and anion vacancies' 0.5 eV."}, "notes": ["Charges from +2 to −2 were calculated, in a supercell of 96 atoms whose images lie 11.1 Å apart. There, at one mean-value k-point, away from Γ, VASP relaxed 17 defect structures with PBEsol, and then, with r²SCAN, the best at each charge that the defect held. A relaxation stops, often at its first step in the second functional, once it is predicted to gain under 4 meV more in the first or 8 meV in the second, and that gain is counted. One that runs out of steps may have up to 50 meV left. The size correction (after Kumagai and Oba) uses a static permittivity of 9.5 to 12.7 by axis.", "Only its likeliest places were calculated, so a lower one may have been missed.", "The remaining notes are on the crystal's structure and ground state.", "r²SCAN puts Cu's and Ag's filled d levels too high, so such a compound's gap is typically 0.8 to 1.5 eV too narrow, and can close."], "caution": "Some of these results are doubtful; see the notes after them.", "values": {"stable_charges": null, "transition_levels": null}, "structure": {"cell": {"a": 5.568, "b": 8.269, "c": 8.687, "beta": 126.11}, "sites": [["Ag", "4e", 0.0986, 0.0395, 0.343], ["Mn", "4e", 0.3915, 0.6884, 0.6532], ["O", "4e", 0.1973, 0.646, 0.0892], ["O", "4e", 0.23, 0.5612, 0.4826], ["O", "4e", 0.2818, 0.2264, 0.788], ["O", "4e", 0.4212, 0.6152, 0.8369]], "relaxed_in": "r²SCAN", "starting_structure": "a measured one from the Crystallography Open Database"}, "ground_state": {"method": "r²SCAN", "program": "our DFT code", "energy_above_hull_meV_per_atom": 75, "magnetic_order": "none"}, "notes_on_the_results": {"notes": ["VASP then ran HSE06 on three of the defect's structures and on the perfect cell, with the atoms held. Those are the states that were stable in r²SCAN or might become so, and the hybrid hasn't tested any other charge. The valence-band top is the perfect cell's highest level, moved by r²SCAN's step from its k-point to the true top, and the gap of 1.4 eV is HSE06's by our DFT code.", "Its levels in HSE06 aren't settled, since not every run finished soundly.", "Counting from the valence-band top, the study from r²SCAN's energies, in the same gap, has (+1/0) at 0.60 eV; (0/−1) at 1.26 eV.", "These further numbers aren't settled. HSE06 has only a state at a charge of 0, and so no level.", "Another form of this crystal is 5 meV per atom lower, so this one may be unstable to a distortion that this supercell can't hold."]}, "run_times": {"this_property": ["Our DFT code, r²SCAN single point (24 atoms, 36 k-points): 14 s on 4 vCPUs (Intel Xeon 6975P-C).", "Our DFT code, HSE06 single point with band energies (24 atoms, 54 k-points, bands at 2 k-points): 3.3 min on 16 vCPUs (AMD EPYC).", "Our DFT code, r²SCAN single point with band energies (24 atoms, 60 k-points, bands at 4 k-points): 20 s on 16 vCPUs (Intel Xeon).", "Our DFT code, r²SCAN DFPT Γ-point phonons, permittivity and Born charges with their ground state (24 atoms, 120 k-points, further k-points of its own for the field's response): 10 min on 16 vCPUs (Intel Xeon).", "pydefect, finite-size charge corrections, 15 runs: 2 to 5 s each on 4 vCPUs, summing to 44 s.", "Its runs, timed or not, include those on the perfect crystal, and the semilocal search for the defect's structures."]}}